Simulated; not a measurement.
{"formula": "Cs5LiFe2F12", "space_group": "R-3m", "property": "relaxed structure and formation energy", "method": {"name": "r²SCAN+U (U = 2.5 eV on Fe)", "program": "dft", "known_error": "On oxides and halides with a U in our tests, it missed measured formation enthalpies by 0.03 eV per atom and volumes by 1% on average. Its competing phases and elements may have used any of our builds. Put on one zero, their energies agreed within 0.13 meV per atom in nine of ten, but about one magnetic run in fifty ended in another state."}, "notes": ["The hull is built from a list of measured and predicted phases of these elements, in the same method. Most of those were relaxed by a learned potential and then loosely by DFT, which in a few left the potential's cell as it was.", "The energies of the metals with a U, and of O₂, F₂ and Cl₂, each have a shift that is fitted to measured formation enthalpies.", "In our tests on fluorides of Cr and Co, the method favoured the metal's higher valence by about 0.2 eV per metal atom, which bears on the energy above the hull.", "A label such as Cs1 counts that element's sites, in the structure's order.", "The formation energy is relative to bcc Cs, bcc Li, Fe's fitted energy and F₂'s fitted energy.", "Our list of phases has no other structure of this formula, so none was compared.", "In our tests on five chlorides and bromides, the gap in r²SCAN with a U was up to 1.5 eV too narrow. We have tested no fluoride, whose gap may be several eV too narrow.", "r²SCAN+U can choose the wrong magnetic order, or give one to a crystal that really has none."], "caution": "Some of these results are doubtful; see the notes after them.", "values": {"formation_energy_eV_per_atom": -2.95, "energy_above_hull_meV_per_atom": 0, "band_gap_eV": 4.02, "gap_is_direct": true, "least_direct_gap_eV": 4.02, "density_g_per_cm3": 4.24, "volume_Å3_per_atom": 19.79, "magnetic_order": "antiferromagnetic", "kind_of_order_is_decided_in_this_method": false, "net_moment_μB_per_formula_unit": 0.0, "dimensions_of_bonding": 3, "is_polar": false, "nearest_neighbours_Å": {"Fe–F": 1.92, "Li–F": 2.03, "Cs–F": 2.9}, "neighbours": {"Cs1": "6 F at 2.90 Å", "Cs2": "12 F (6 at 3.19, 3 at 3.23 and 3 at 3.27 Å) [CsF₁₂ anticuboctahedron]", "Cs3": "9 F (3 at 3.02 and 6 at 3.17 Å)", "Li": "6 F at 2.03 Å [LiF₆ octahedron, angles 81 to 99°]", "Fe": "6 F (3 at 1.92 and 3 at 1.98 Å) [FeF₆ octahedron, angles 83 to 94°]", "F1": "1 Fe at 1.98 Å, 1 Li at 2.03 Å and 4 Cs (1 at 3.02, 2 at 3.19 and 1 at 3.23 Å)", "F2": "1 Fe at 1.92 Å and 4 Cs (1 at 2.90, 2 at 3.17 and 1 at 3.27 Å)"}, "shortest_distances_of_other_pairs_Å": {"Li–Fe": 2.62, "Cs–Fe": 3.75, "Cs–Li": 3.81}, "lowest_mixture_of_other_formulas": [{"formula": "Cs3FeF6", "space_group": "P2_1/c", "share_of_atoms": 0.5, "formation_energy_eV_per_atom": -2.923, "structure_is_by_analogy": true}, {"formula": "Cs2FeF5", "space_group": "Pnma", "share_of_atoms": 0.4, "formation_energy_eV_per_atom": -2.917, "structure_is_from": "the Materials Project"}, {"formula": "LiF", "space_group": "Fm-3m", "share_of_atoms": 0.1, "formation_energy_eV_per_atom": -3.182, "structure_is_from": "the Materials Project"}], "energy_above_that_mixture_meV_per_atom": -4}, "structure": {"cell": {"a": 6.322, "c": 34.301}, "sites": [["Cs", "3a", 0, 0, 0], ["Cs", "6c", 0, 0, 0.135], ["Cs", "6c", 0, 0, 0.268], ["Li", "3b", 0, 0, 0.5], ["Fe", "6c", 0, 0, 0.4237], ["F", "18h", 0.1386, 0.8614, 0.4609], ["F", "18h", 0.1476, 0.8524, 0.6062]], "relaxed_in": "r²SCAN+U (U = 2.5 eV on Fe)", "before_relaxation": {"source": "a calculated one from the Open Quantum Materials Database", "space_group": "R-3m", "cell": {"a": 6.174, "c": 31.084}, "sites": [["Cs", "3a", 0, 0, 0], ["Cs", "6c", 0, 0, 0.1341], ["Cs", "6c", 0, 0, 0.2818], ["Li", "3b", 0, 0, 0.5], ["Fe", "6c", 0, 0, 0.4215], ["F", "18h", 0.1463, 0.8537, 0.4602], ["F", "18h", 0.1468, 0.8532, 0.6125]]}}, "notes_on_the_results": {"notes": ["DFT reaches this structure both by itself and after a learned potential has taken the relaxation's first steps. No distortion of lower symmetry was looked for, except any that an order of spins or orbitals brings, so the crystal may be unstable against one.", "The lowest orders that were compared lie within 1 meV per magnetic atom of each other, so in this method the crystal would order only below about 10 K, if at all, unless other pairs of spins couple more strongly.", "The crystal's relaxation moved far from the starting structure.", "Through its 6 F, Li shares faces with 2 Fe. Through its 6 F, Fe shares a face with 1 Li. That count leaves out Cs.", "The relaxed crystal is itself among the listed phases, one from OQMD.", "The magnetic order is undecided, since the lowest states are too close to rank with confidence.", "The gap depends on the order: in r²SCAN+U and on the same k-points, another state, with a net moment of 10.0 μB per formula unit, has a gap that is 0.10 eV narrower.", "Occupations of the d shells' natural orbitals, out of 1 for each spin, with U = 2.5 eV on Fe: Fe, majority 1.00 × 3, 0.99 × 2 and minority 0.21 × 2, 0.08 × 3.", "The band gap is direct, at the zone-boundary point k = (0, 0.5, 1). Here k is in the reciprocal axes of the conventional cell."]}, "run_times": {"relaxation_and_ground_state": ["The learned potential PET-OMat, first guess at the structure, which DFT may not use (20 atoms): 9 s on 4 vCPUs (AMD EPYC).", "r²SCAN+U single point, 9 runs (20 atoms, spin-polarised): from 14 s (25 k-points, light settings) to 37 s (64 k-points, light settings) on 4 vCPUs (Intel Xeon), summing to 3.2 min.", "r²SCAN+U single point, 13 runs (spin-polarised): from 10 s (20 atoms, 98 k-points, light settings) to 31 s (40 atoms, 16 k-points, light settings) on 16 vCPUs, summing to 3.9 min.", "r²SCAN+U relaxation, 3 runs (20 atoms, spin-polarised): from 7 s (25 k-points, 2 steps) to 13 s (25 k-points, 7 steps) on 16 vCPUs, summing to 30 s.", "r²SCAN+U single point (20 atoms, 25 k-points, light settings): 23 s on 4 vCPUs (Intel Xeon).", "r²SCAN+U single point with band energies, 2 runs (20 atoms, 108 k-points, spin-polarised): 20 s (bands at 18 k-points) and 47 s (bands at 39 k-points) on 16 vCPUs (Intel Xeon).", "Together these used 1.7 vCPU-hours."]}}